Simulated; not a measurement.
{"film": "amorphous In–Ga–Zn oxide (In:Ga:Zn = 10:1:1)", "defect": "one added H", "series": "Added H atoms in amorphous In–Ga–Zn oxide (In:Ga:Zn = 10:1:1), from site to site", "method": "Plane-wave PAW DFT in our DFT code, at the one k-point (¼, ¼, ¼) and at the film's own fixed lattice. r²SCAN found the structures, with the middle of a smooth cutoff at 330 eV in the searches and then at 540 eV. HSE06, DD-PBE0 and HISS are single points at those structures, at 510 eV. DD-PBE0 has 1/ε∞ = 0.25 of exact exchange, by the film's calculated ε∞, and HISS is a double range-separated hybrid. An even number of electrons was relaxed without spin, and then tested for a lower magnetic state in r²SCAN, but in the hybrids only at saddles with a narrow gap. \"HSE06, relaxed\" is no single point, but has each structure converged again in HSE06. At each charge DFT relaxed starting structures about the site, and for a full shell that stayed there a learned potential proposed more. The lowest form at the site was taken, which needn't be the lowest in the cell. Where hops were searched, it then settled, step by step, into any lower minimum that it reaches with its electrons kept, either over less than 0.2 eV or, if that minimum is no hop away, by a way no higher than its lowest hop. Values are for the settled form unless they say otherwise. H was searched throughout one sphere, of radius 3.5 Å about an O, so its forms lie at different places. At +1 it's a hydroxyl. At −1 it was searched as H⁻ on metal, and separately as a hydroxyl beside two electrons that metals trap within 4.2 Å of the H, and a level takes the lower of those in each method unless it says otherwise. That second search mostly began by drawing two metals together as the O between them made way. It had no learned potential, hops or settling, so how fast its form arises is unknown, and charge 0 wasn't started from it. A formation energy has the Fermi level at the conduction edge, counts O from ½O₂ and H from ½H₂ at rest, and has Kumagai and Oba's correction for a charge's images. A level (q/q′) is the Fermi level at which those charges tie. Levels are counted from the same method's conduction edge in the perfect cell, with its atoms at rest, so a negative one is in the gap and a positive one in the band. That edge is at Γ, from a 2×2×2 mesh. Electrons that spread over more than a quarter of the atoms are the band's, and give no value. Atoms' shares and charges, lengths and harmonic wavenumbers are r²SCAN's. A free energy adds the ideal gas and three modes for each atom that comes or goes, and no other change in the film's vibrations or edges. To see whether the glass itself had relaxed, each full shell's form was undone, with any missing O put back in the best of up to 25 holes. A form one hop away wasn't, and may include such a gain. It's the end of one of the lowest few hops, and others may end lower. In, Ga and Zn count as bonded to O within 2.65, 2.35 and 2.5 Å, and to H within 2.45, 2.2 and 2.25. A bond to O is broken or made if it passes that by 0.15 Å on both sides. Coordinates are in Å from the O, the vacant site, the H or the middle of two H.", "film's_making": "The film is modelled by 7 cubic, periodic and stoichiometric cells of 177 atoms, with no surface and no hydrogen of their own. A learned potential cooled each from a melt, at 30 K/ps from 1,900 to 700 K, at no pressure. Most compositions were cooled more slowly, but those like this one then tend to crystallise. 1 more of this film's cells was dropped for beginning to crystallise. r²SCAN relaxed the cells to zero pressure, though a cube keeps a shear stress of about 1 GPa, and aged them: it put a vacancy (neutral, and +2) or a proton at each O, or a hydride beside each metal atom, relaxed, undid that and relaxed again, and kept any form that was over 0.04 eV lower with no O–O or metal–metal bond. A wider search can still find lower ones. A sputtered or ALD film isn't made so, and its structure may differ.", "known_errors": "At 34 sites r²SCAN's search was repeated with twice the effort and another seed. Of their 60 forms, 49 kept their energy within 0.05 eV. Seven came out lower, by up to 0.4 eV (about 30% of r²SCAN's gap), and four higher, by up to 0.75. Forms in five compositions were relaxed again in cells eight times as large, in r²SCAN at the lower cutoff and with no new search. Some bare vacancies then gave their electrons to the band, and fell by 0.4 to 1.5 eV (30% of r²SCAN's gap or more), so the small cell can hold forms that a film wouldn't. They were all three neutral ones whose filled level lay within 0.3 eV of the conduction edge, three of 13 from there to 0.7, and seven of nine at +1 within 0.6, but none of 13 deeper forms. With electrons kept at the defect, 39 levels moved by 0.05 eV (root mean square; 4% of that gap), and 81 formation energies by 0.06, but 20 others, in which more than five atoms move over 0.5 Å, by 0.18 (15%). At the same structures, 16 r²SCAN levels differed in VASP by 0.04 eV, and 40 formation energies by 0.07 (root mean squares; 3 and 5% of the gap). From each method's conduction edge, 29 levels lay on average 0.57 eV higher in r²SCAN than in the RPA with G₀W₀'s edge, and 0.40 higher in HSE06 (19 and 14% of G₀W₀'s gap). DD-PBE0's and HISS's differed from the RPA's by 2 and 5% of it (root mean squares), though their gaps are 17% wider. Those tests were made before the hydroxyl was searched at −1. With about twice the starts its energy stayed within 0.05 eV at 17 of 24 sites, fell at six, by up to 0.3 eV (about 25% of r²SCAN's gap), and rose at one, by 0.4. A site then also starts from the whole cell's other minima, which lowered about one in eight, by a median of 0.3 eV and up to 1.2. Others may be missed by as much. In cells eight times as large, 20 forms with two electrons trapped beside one H were relaxed again too. Five of the nine whose filled level lay over r²SCAN's conduction edge or within 0.3 eV of it gave them to the band, but none of 11 deeper ones. With their electrons kept, their levels moved by 0.05 eV (root mean square; 3% of r²SCAN's gap). With the hydroxyl, 13 r²SCAN levels differed in VASP by 0.02 eV (2% of the gap), and 11 lay on average 0.57 eV over the RPA's, HSE06's 0.36 over, DD-PBE0's 0.04 under and HISS's 0.06 over (19, 12, 1 and 2% of G₀W₀'s gap). The correction for images puts its whole charge at the H, which by a model of two point charges lowers its level by about 0.02 eV.", "lab_check": "We found no measured thermodynamic level or formation energy of this defect in an amorphous film, so those and their trends with composition are unchecked. r²SCAN and HSE06 make H a shallow donor in crystalline ZnO, In₂O₃ and β-Ga₂O₃, as H or muonium is observed to be, while DD-PBE0 and HISS put its (+1/−1) level 0.3 eV under β-Ga₂O₃'s conduction edge. In dense amorphous InGaZnO₄ each method makes the lowest H⁺ stabler than the lowest H⁻ up to the conduction edge, in all eight cells, and in HSE06 no neutral atom was stable at any of 58 sites, as measured carriers and muons imply. A hydroxyl beside two trapped electrons, which was searched after that check, is stabler than the cell's lowest H⁺ at the edge in one of them in DD-PBE0 and HISS, and in none in r²SCAN or HSE06. With no bar set, H⁻'s filled level there (at the 50 or so sites where it stood out from the valence band) was on average 27% shallower in HSE06 than a measured state that grows with H but may be OH's, and 3 to 6% deeper in HISS and DD-PBE0. Five of hydrogen's harmonic wavenumbers in crystalline ZnO and In₂O₃ were 5.3% from measured ones in r²SCAN (root mean square, with the stretches' anharmonicity taken out), which just misses our bar of 5%. HSE06's gap of amorphous InGaZnO₄ is 21% under measured ones, and DD-PBE0's and HISS's are 8 to 9% over.", "cell": {"atoms": "In60 Ga6 Zn6 O105", "side_Å": 13.34, "film's_density_g/cm³": 6.57}, "site": "cell 1, site 137, an O that was chosen at random, apart from its cell's others", "cell's_gap_eV": {"r²SCAN": 1.03, "HSE06": 2.08, "DD-PBE0": 2.76, "HISS": 2.98, "HSE06, relaxed": 2.15}, "calculated_static_permittivity_in_the_correction": 14.6, "charges": [{"charge": "+1", "starting_structures": "53, of which 13 went to another place or bonding", "hydrogen_is": "a hydroxyl", "hydrogen": [{"nearest_O_Å": 0.97, "next_O_Å": 1.91, "between_those_O_Å": 2.76, "nearest_O's_metals": "In at 2.08 Å (5 O), In at 2.13 Å (6 O)", "Bader_charge_e": 0.61}], "from_the_chosen_site_Å": 4.31, "film's_change": {"furthest_move": "In by 1.22 Å", "move_over_0.5_Å": "1 In and 3 O", "bonds_broken": "2 In–O", "bonds_made": "1 In–O"}, "atoms_within_3.5_Å_xyz": "H 0.00 0.00 0.00; O -0.62 0.74 0.07; O 0.23 -1.87 0.35; O 2.17 0.64 0.23; In -2.52 0.01 -0.36; In 2.12 -1.53 -0.44; O 0.67 0.07 2.58; Ga 0.25 -1.69 2.15; In -0.44 2.43 -1.21; In 1.31 1.92 1.72; O -1.79 -1.37 -1.85; O 1.35 -1.60 -2.45; O 0.16 1.39 -2.97; In -0.36 -0.66 -3.30; In -1.38 -3.07 -0.42; O 0.00 3.34 0.76; O -2.82 -1.84 0.68", "H's_wavenumbers_cm⁻¹": [3635, 766, 709], "formation_energy_eV": {"r²SCAN": -1.28, "HSE06": -1.17, "DD-PBE0": -0.87, "HISS": -0.86, "HSE06, relaxed": -1.14}, "of_which_the_images'_correction_in_r²SCAN_eV": 0.11}, {"charge": "0", "searched_without": "any start from the hydroxyl beside trapped electrons, which with one electron may be a form too, and the lowest", "starting_structures": "2, of which 2 gave electrons to the conduction band", "no_form": "r²SCAN found none here, and the hybrids weren't tried."}, {"charge": "−1", "searched_as": "H⁻ on metal", "starting_structures": "45, of which 3 went to another place or bonding and 14 gave electrons to the conduction band", "hydrogen_is": "H on metal", "hydrogen": [{"nearest_O_Å": 2.429, "its_metals": "In at 1.89 Å (5 O), In at 1.95 Å (4 O), In at 2.44 Å (5 O)", "Bader_charge_e": -0.48}], "from_the_chosen_site_Å": 2.72, "film's_change": {"furthest_move": "O by 1.38 Å", "move_over_0.5_Å": "3 O", "bonds_broken": "3 In–O", "bonds_made": "2 In–O"}, "atoms_within_3.5_Å_xyz": "H 0.00 0.00 0.00; In 1.76 0.65 0.25; In -1.85 -0.32 0.51; O -1.85 0.05 -1.58; In 0.02 -0.69 -2.34; O 0.06 -2.34 -0.98; O -1.65 1.80 0.73; O -0.88 -1.22 2.16; O 1.95 0.02 -1.80; Zn -0.88 2.18 -1.38; O 2.00 -1.49 1.18; O 0.98 2.46 -0.87; O 1.32 1.11 2.26; In 0.25 -2.71 1.19; In -0.53 1.95 2.63; O -0.07 1.33 -3.16", "H's_wavenumbers_cm⁻¹": [1556, 861, 744], "highest_filled_Kohn–Sham_level_with_over_8%_on_H,_where_near_or_over_the_valence_edge_eV": {"r²SCAN": -0.87, "HSE06": -1.65, "DD-PBE0": -2.33, "HISS": -2.43, "HSE06, relaxed": -1.7}, "formation_energy_eV": {"r²SCAN": 1.51, "HSE06": 1.44, "DD-PBE0": 1.14, "HISS": 1.17, "HSE06, relaxed": 1.4}, "of_which_the_images'_correction_in_r²SCAN_eV": 0.09, "to_add_for_a_free_energy_eV": {"for its H, against 0.05 bar of H₂": {"100 °C": 0.31}}}, {"charge": "−1", "searched_as": "a hydroxyl beside two trapped electrons", "starting_structures": "97, of which 68 gave electrons to the conduction band, 6 went to another place or bonding and 5 trapped their charge elsewhere in the film", "hydrogen_is": "a hydroxyl", "hydrogen": [{"nearest_O_Å": 0.972, "next_O_Å": 2.59, "between_those_O_Å": 2.99, "nearest_O's_metals": "Zn at 2.06 Å (4 O), In at 2.24 Å (6 O), In at 2.30 Å (6 O)", "Bader_charge_e": 0.59}], "trapped_electrons": {"of_the_highest_filled_level": "In with 3 O has 30% (and gains 0.89 e), Zn with 4 O has 7% (and gains 0.11 e)", "closest_of_those_metals": "In–Zn at 2.72 Å, against 4.99 in the perfect film"}, "from_the_chosen_site_Å": 2.99, "film's_change": {"furthest_move": "In by 2.61 Å", "move_over_0.5_Å": "1 In and 1 O", "bonds_broken": "4 In–O", "bonds_made": "2 In–O"}, "atoms_within_3.5_Å_xyz": "H 0.00 0.00 0.00; O 0.84 0.26 0.42; Zn 0.67 -0.16 2.42; O 0.67 -1.75 -1.78; In 2.30 -0.95 -0.76; In 1.31 2.25 -0.63; O -2.10 0.74 -1.74; O 1.76 0.81 -2.16; O -0.58 2.91 -0.20; O -0.84 -1.45 2.59; O -2.13 -2.34 -0.40; O -0.40 1.34 3.04; In 0.42 -0.40 -3.37; O -2.51 1.85 1.45", "H's_wavenumbers_cm⁻¹": [3664, 880, 745], "trapped_electrons'_Kohn–Sham_level_eV": {"r²SCAN": 0.14, "HSE06": -0.24, "DD-PBE0": -0.86, "HISS": -0.61, "HSE06, relaxed": -0.37}, "formation_energy_eV": {"r²SCAN": 0.97, "HSE06": 0.84, "DD-PBE0": 0.56, "HISS": 0.69, "HSE06, relaxed": 0.78}, "of_which_the_images'_correction_in_r²SCAN_eV": 0.08, "to_add_for_a_free_energy_eV": {"for its H, against 0.05 bar of H₂": {"100 °C": 0.44}}, "relaxed_at_+1,_in_r²SCAN_at_the_lower_cutoff": {"over_the_form_given_at_+1_eV": 1.35, "film's_furthest_atom_from_its_first_place_Å": 2.29}}], "level_(+1/−1)_from_the_conduction_edge_eV": {"r²SCAN": 1.12, "HSE06": 1.01, "DD-PBE0": 0.71, "HISS": 0.77, "HSE06, relaxed": 0.96}, "that_level_with_each_form_at_−1_eV": {"searched as H⁻ on metal": {"r²SCAN": 1.4, "HSE06": 1.3, "DD-PBE0": 1.0, "HISS": 1.01, "HSE06, relaxed": 1.27}, "searched as a hydroxyl beside two trapped electrons": {"r²SCAN": 1.12, "HSE06": 1.01, "DD-PBE0": 0.71, "HISS": 0.77, "HSE06, relaxed": 0.96}}, "stable_charge_at_the_conduction_edge,_before_any_hop": {"r²SCAN": "+1", "HSE06": "+1", "DD-PBE0": "+1", "HISS": "+1", "HSE06, relaxed": "+1"}, "those_methods_agree_on_it": true, "notes": ["At charge +1, it settled outside the places or the bonding that were searched, and the values are for where it went.", "At charge +1, the film doesn't go back once the defect is undone, but in r²SCAN stays 0.38 eV over where it began.", "In the second form at −1, in r²SCAN and HSE06, the highest filled level lies over the conduction edge or within 0.3 eV of it, so in a larger cell the band may take its electrons.", "In the second form at −1, the film doesn't go back once the defect is undone, but in r²SCAN stays 0.48 eV over where it began."], "note_on_the_runs": "A run of rough relaxations has up to four, with the time of all and the steps of the longest.", "run_times": ["rough r²SCAN relaxations of a search, in our DFT code, 33 runs (177 to 178 atoms): 55 to 776 s each on 8 vCPUs (AMD EPYC, Intel Xeon).", "relaxations with a learned potential, and not DFT, 2 runs (178 atoms): 5 to 7 s each on one shared H100.", "r²SCAN relaxation and single point, in our DFT code, 6 runs (177 to 178 atoms): 194 to 623 s each on 8 vCPUs (AMD EPYC, Intel Xeon).", "single points in HSE06, DD-PBE0, HISS, with the search for lower states, in our DFT code, 3 runs (177 to 178 atoms): 39 to 46 s each on one H200.", "HSE06 relaxation and single point, in our DFT code, 3 runs (177 to 178 atoms): 21 to 22 s each on one H200.", "r²SCAN force constants by finite differences, in our DFT code, 3 runs (178 atoms): 216 to 1,270 s each on 8 vCPUs (AMD EPYC, Intel Xeon).", "the molecule H₂ in each method, in our DFT code (2 atoms): 65 s on one H200.", "rough r²SCAN relaxations of a search, in our DFT code, 27 runs (177 to 178 atoms): 160 to 2,038 s each on 4 vCPUs (AMD EPYC, Intel Xeon).", "single points in HSE06, DD-PBE0, HISS, with the search for lower states, in our DFT code (178 atoms): 50 s on one H100.", "HSE06 relaxation and single point, in our DFT code (178 atoms): 25 s on one H100.", "r²SCAN relaxation and single point, in our DFT code (177 atoms): 14 s on one H200.", "single points in r²SCAN, HSE06, DD-PBE0, HISS, with the search for lower states, in our DFT code (177 atoms): 138 s on one H200.", "single points in HSE06, with the search for lower states, in our DFT code (177 atoms): 45 s on one H200."]}